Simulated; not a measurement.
{"formula": "C8H12BiCu2I5N4", "space_group": "P-1", "property": "refractive index and optical absorption", "method": {"name": "r²SCAN+rVV10 by independent particles, moved to HSE06's gap, without excitons, local fields, phonons or spin–orbit coupling", "program": "dft", "known_error": "In our tests on 54 crystals with direct gaps over 1.2 eV, it missed the refractive index measured below the gap by 3% on average, while Abbe numbers were about a quarter too high, and absorption near the edge was often only half the measured."}, "notes": ["The onsets share the error of HSE06's gap. In our tests on 56 compounds of Tl, Pb or Bi, HSE06 without spin–orbit coupling missed the measured gap by 0.5 eV on average, and was usually too wide.", "The remaining notes are on the crystal's structure and ground state.", "r²SCAN binds monovalent Cu in halides too weakly against divalent Cu and the metal, by 0.3 to 0.5 eV for each Cu atom in our tests against measurement. So it makes the real CuCl, CuBr and CuI unstable, and halides with less Cu too stable.", "r²SCAN+rVV10 puts Cu's and Ag's filled d levels too high, so such a compound's gap is typically 0.6 to 1.1 eV too narrow, and can close.", "With spin–orbit coupling a gap in r²SCAN+rVV10 is usually too narrow, so it needn't be nearer the real one than the gap without."], "caution": "Some of these results are doubtful; see the notes after them.", "structure": {"cell": {"a": 8.187, "b": 10.737, "c": 12.988, "alpha": 111.68, "beta": 90.55, "gamma": 90.99}, "sites": [["Bi", "2i", 0.1463, 0.3991, 0.3351], ["Cu", "2i", 0.2947, 0.6795, 0.6008], ["Cu", "2i", 0.4907, 0.1751, 0.8086], ["C", "2i", 0.0313, 0.2387, 0.7877], ["C", "2i", 0.1363, 0.7946, 0.1992], ["C", "2i", 0.2266, 0.979, 0.0147], ["C", "2i", 0.2337, 0.0317, 0.4763], ["C", "2i", 0.3181, 0.0449, 0.9547], ["C", "2i", 0.3269, 0.0649, 0.5778], ["C", "2i", 0.3781, 0.6171, 0.9116], ["C", "2i", 0.4057, 0.4763, 0.8821], ["N", "2i", 0.2722, 0.8189, 0.1905], ["N", "2i", 0.3914, 0.0962, 0.9053], ["N", "2i", 0.3985, 0.0941, 0.6605], ["N", "2i", 0.429, 0.3637, 0.859], ["H", "2i", 0.0525, 0.2223, 0.7008], ["H", "2i", 0.0553, 0.3446, 0.8368], ["H", "2i", 0.1145, 0.1775, 0.8141], ["H", "2i", 0.1517, 0.1133, 0.4821], ["H", "2i", 0.1426, 0.0495, 0.0707], ["H", "2i", 0.1577, 0.8935, 0.9562], ["H", "2i", 0.1635, 0.939, 0.461], ["H", "2i", 0.3146, 0.6335, 0.8435], ["H", "2i", 0.3151, 0.0175, 0.4069], ["H", "2i", 0.3097, 0.9445, 0.0642], ["H", "2i", 0.3043, 0.6536, 0.9859], ["H", "2i", 0.4956, 0.6713, 0.9278], ["I", "2i", 0.073, 0.8543, 0.7009], ["I", "2i", 0.105, 0.3775, 0.1021], ["I", "2i", 0.1908, 0.443, 0.5983], ["I", "2i", 0.3345, 0.6616, 0.3986], ["I", "2i", 0.4394, 0.2224, 0.2848]], "relaxed_in": "r²SCAN+rVV10", "starting_structure": "a measured one from the Crystallography Open Database"}, "values": {"refractive_index_at_long_wavelengths": 2.03, "electronic_permittivity": 4.14, "refractive_index_at_589_nm": 2.14, "refractive_index_at_589_nm_by_polarisation": {"nearly perpendicular to the ab plane": 2.09, "at 9° from b": 2.11, "at 4° from a": 2.21}, "birefringence_at_long_wavelengths": 0.076, "birefringence_at_589_nm": 0.121, "abbe_number": 12, "onset_of_direct_absorption_at_1_per_μm_eV": 3.19, "onset_above_band_gap_eV": 0.03, "onset_of_direct_absorption_at_10_per_μm_eV": 3.23, "direct_absorption_at_589_nm_per_μm": 0, "efficiency_of_an_ideal_solar_cell_0.5_μm_thick_by_direct_absorption_percent": 2.8}, "ground_state": {"method": "r²SCAN+rVV10", "program": "dft", "energy_above_hull_meV_per_atom": 209, "magnetic_order": "none"}, "notes_on_the_results": {"notes": ["Every transition is moved up by 0.93 eV, which makes the least direct gap 3.19 eV, as in HSE06. The band gap in HSE06 is 3.16 eV, and without phonons nothing is absorbed between the two.", "The transition across r²SCAN+rVV10's least direct gap, at Γ, is forbidden or nearly so: its Kane energy 2|p|²/m is under 0.01 eV. The first transition at that point whose mean Kane energy is 1 eV or more lies 1.41 eV higher. But absorption is strong just above that gap, so the transition across the least direct gap doesn't describe the edge.", "The polarisations' onsets lie close together: their spread, from where one reaches 1 per μm to where all do, is 0.05 eV.", "Up to 10 eV, the mean ε₂, smoothed by 0.1 eV, has peaks of 1.5 at 3.3 eV, 1.8 at 3.8 eV, 8.4 at 5.3 eV and 5.4 at 9.4 eV.", "Sunlight (AM1.5G) offers 1.2 mA/cm² above the band gap of 3.16 eV, of which a film 500 nm thick on a mirror, with no reflection at its front, absorbs 1.1. With only the radiative loss of a perfect absorber with that gap, a film's efficiency would be 2.8%.", "Local fields would lower the index and the absorption most for light polarised perpendicular to its chains. If p, d or f levels of Bi and I form a band edge, spin–orbit coupling mixes them, which can brighten a weak or forbidden transition, though not one that parity forbids.", "Spin–orbit coupling, which is left out, narrows the least direct gap by 1.02 eV, and may move the onsets by as much. The Abbe number would be lower, with the edge so near to blue light. A solar cell's efficiency could be far from this one.", "The remaining notes are on the crystal's structure and ground state.", "Its volume ends 7% smaller than in the measured structure from which it began. The calculation leaves out thermal and zero-point expansion.", "The ground state's band edges weren't searched for again with spin–orbit coupling, so its gap with that may be too wide."]}, "run_times": {"this_property": ["HSE06 single point with band energies (64 atoms, 8 k-points, bands at 6 k-points): 2.4 min on 32 vCPUs (Intel Xeon).", "r²SCAN+rVV10 single point with independent-particle optics (64 atoms, 24 k-points, 12-point k-mesh for the optics, 416 bands, k·p interpolation between the k-points): 64 s on 16 vCPUs (AMD EPYC).", "r²SCAN+rVV10 single point with independent-particle optics (64 atoms, 24 k-points, 1 k-point for the optics, 95 empty bands): 2.3 min on 16 vCPUs (Intel Xeon).", "Together these used 2.1 vCPU-hours."]}}